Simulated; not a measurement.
{"formula": "C6H4Cl2N2NiO", "space_group": "P2/c", "property": "electronic permittivity and Born charges", "method": {"name": "HSE06 perturbation theory, with the ions held, on the structure from r²SCAN+rVV10, in its magnetic order", "program": "dft", "known_error": "In our tests of HSE06 on 15 magnetic insulators, beside four in which it gave no value or didn't finish, the electronic permittivity was typically 6% from the measured one, and no crystal's mean error was much over 10%, except in two compounds of Eu, whose values were 20 and 51% too high, but no tested crystal was molecular or hydrogen-bonded or was made of layers or chains."}, "notes": ["The indices and the reflectance, at normal incidence, hold well below the gap and above the vibrations, and the polarisability is by Clausius and Mossotti's relation. A single permittivity is a mean over directions, and the single index and the reflectance follow from the mean electronic permittivity. The principal indices are listed lowest first, and the birefringence is their spread.", "Tensors have x along a and y in the plane of a and b, and a Born tensor is that of the atom at its site's listed position, with a row for each direction of the field. An element's sites are numbered in the structure's order.", "The structure's stability wasn't tested in HSE06.", "The remaining notes are on the crystal's structure and ground state.", "Without a U, the gap in r²SCAN+rVV10 of a compound with moments on an open d shell can be several times too narrow.", "r²SCAN+rVV10 can choose the wrong magnetic order, or give one to a crystal that really has none."], "caution": "Some of these results are doubtful; see the notes after them.", "values": {"electronic_permittivity": 3.22, "refractive_index": 1.79, "principal_refractive_indices": [1.657, 1.821, 1.894], "birefringence": 0.238, "reflectance_below_the_gap": 0.081, "electronic_polarisability_Å3_per_formula_unit": 18.5, "electronic_permittivity_tensor": [[2.8, 0, -0.17], [0, 3.59, 0], [-0.17, 0, 3.26]], "born_charges_e": [{"site": "Ni", "mean": 1.88, "tensor": [[2.35, -0.07, -0.07], [-0.03, 1.64, 0.35], [-0.03, 0.36, 1.66]]}, {"site": "C1", "mean": 0.12, "tensor": [[0.21, 0.02, 0.06], [0.18, 0.35, -0.68], [0.07, 0.07, -0.2]]}, {"site": "C2", "mean": 0.04, "tensor": [[-0.08, -0.04, -0.04], [-0.11, 0.07, 0.28], [-0.07, 0.21, 0.13]]}, {"site": "C3", "mean": -0.15, "tensor": [[-0.17, 0.06, -0.04], [0.02, -0.29, 0.03], [-0.04, -0.12, 0]]}, {"site": "O", "mean": -0.25, "tensor": [[0, 0, -0.08], [0, -1.15, 0], [-0.17, 0, 0.41]]}, {"site": "N", "mean": -0.16, "tensor": [[-0.18, -0.01, 0.05], [0.05, 0.26, -0.27], [0.1, 0.08, -0.55]]}, {"site": "H1", "mean": 0.19, "tensor": [[0.22, -0.01, 0], [-0.02, 0.23, 0.05], [0.02, 0.02, 0.13]]}, {"site": "H2", "mean": 0.18, "tensor": [[0.2, -0.04, 0], [-0.06, 0.2, -0.01], [0.03, 0, 0.15]]}, {"site": "Cl", "mean": -1.04, "tensor": [[-1.37, 0.03, 0.03], [-0.02, -1.07, 0.13], [0, 0.04, -0.69]]}]}, "structure": {"cell": {"a": 3.496, "b": 8.856, "c": 11.833, "beta": 95.26}, "sites": [["Ni", "2a", 0, 0, 0], ["C", "4g", 0.0283, 0.249, 0.1908], ["C", "4g", 0.0378, 0.4847, 0.6917], ["C", "4g", 0.0674, 0.3854, 0.131], ["O", "2e", 0, 0.02, 0.25], ["N", "4g", 0.0391, 0.1066, 0.157], ["H", "4g", 0.072, 0.3763, 0.6514], ["H", "4g", 0.1258, 0.3835, 0.043], ["Cl", "4g", 0.4848, 0.1646, 0.9375]], "relaxed_in": "r²SCAN+rVV10", "starting_structure": "a measured one from the Crystallography Open Database"}, "ground_state": {"method": "r²SCAN+rVV10", "program": "dft", "energy_above_hull_meV_per_atom": 385, "magnetic_order": "antiferromagnetic"}, "notes_on_the_results": {"notes": ["Light that passes straight through the layers has indices of 1.657 and 1.821, which differ by 0.165.", "Where the gap without exact exchange is narrow or closed, as it is here, HSE06's electronic permittivity can be far off."]}, "run_times": {"this_property": ["HSE06 single point (32 atoms, 12 k-points, spin-polarised): 53 s on 16 vCPUs (Intel Xeon).", "HSE06 DFPT permittivity and Born charges with their ground state (32 atoms, 12 k-points, further k-points of its own for the field's response, spin-polarised): 12 min on 32 vCPUs (Intel Xeon).", "Together these used 6.7 vCPU-hours."]}}